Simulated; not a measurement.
{"material": "amorphous SiO₂/largely crystalline HfO₂ with an oxide layer of 75% Eu and 25% U", "family": "dipole layers between amorphous silica and largely crystalline hafnia", "design": {"dopant": "Eu", "codopant": "U", "share": 25}, "added_cations_1e14_per_cm2": {"Eu": 5.44, "U": 1.81}, "method": "Learned potentials made this structure. NEP89 quenched the two films, and PET-MAD relaxed them, and then, with every mass set to 25 u, melted the middle of the stack at 5000 K, held it at 3200 K for 4.5 ps, cooled it to 1400 K in 9 ps and then to 100 K, and relaxed it. r²SCAN in VASP at 420 eV (PAW, Γ point, dipole correction) then relaxed it for up to 12 steps, towards 0.12 eV/Å. Atoms tagged 0 stayed where the potentials put them, and those tagged 2 moved as one body. A threshold shift is the vacuum step of a blank, which is the same stack with a layer of HfO₂, less this stack's. The learned potential is poor for open 4f shells, so it melted Y in place of Eu, and only the DFT relaxation tells the two apart. There Eu is trivalent, with its 4f electrons held in the core, so their levels are left out of the gap. Our DFT code has no PAW file of Eu, Gd or Yb with 4f in the core, so VASP calculated these cells. The undoped ones are our DFT code's.", "check_against_measurements": "This method missed its check: for six elements, differences between mean shifts were 0.32 V off, where 0.25 was allowed and predicting no change gives 0.44. That supports a large change's direction, and not its size. The other quantities are unchecked. No measured shift was compared for Eu. No measured shift was compared for U.", "limits": "There is no silicon channel, gate metal or fixed charge, and the layer was put at the interface by hand. The potentials have no explicit long-range electrostatics. PET-MAD's energies favour large dipoles more than r²SCAN's do, so it probably exaggerates differences between layers. The slab's free faces can set its gap. The melt's height is fixed by an assumed volume for each oxide, which the added thickness mostly repeats.", "note": "This is one small glass. Its step scatters from glass to glass by 0.6 to 1.2 V, depending on the layer, so only the mean of many is a prediction. A state's shares are of its weight inside VASP's PAW spheres, and another division would give other shares.", "zero_of_the_shifts": "The blank only adds HfO₂ to HfO₂, which should shift nothing, yet its vacuum step lies 0.26 ± 0.05 V from that of the stack with no layer, for an unknown cause. So the zero of these shifts is unsure by about that much, and those from the blank were mostly more negative than the measured ones.", "threshold_shift_of_all_cells_V": {"mean": -0.337, "standard_error": 0.071, "cells": 123, "mean_from_the_stack_with_no_layer": -0.099}, "r2SCAN": {"vacuum_step_hafnia_less_silica_eV": -0.81, "slab_gap_eV": 1.477, "highest_filled_state_shares": {"O": 0.92, "Si": 0.0, "Hf": 0.08, "Eu": 0.0, "U": 0.0}, "lowest_empty_state_shares": {"O": 0.03, "Si": 0.0, "Hf": 0.0, "Eu": 0.0, "U": 0.97}, "threshold_shift_V": -0.864, "largest_force_left_eV_per_angstrom": 0.335, "dopants": {"Eu": {"effective_coordination_number": 5.6, "oxygen_bond_angstrom": 2.329, "share_of_its_oxygens_on_Si": 0.37, "share_of_its_oxygens_on_Hf": 0.63}, "U": {"effective_coordination_number": 4.78, "oxygen_bond_angstrom": 2.038, "share_of_its_oxygens_on_Si": 0.33, "share_of_its_oxygens_on_Hf": 0.22}}, "Si_O_Si_bridges": 41, "oxygens_on_one_Si": 14, "O_O_bonds": 0}, "structure_from_the_learned_potentials": {"cell_angstrom": [10.5, 10.5, 30.0], "elements": "O O O Si O O O Si Si Si O O O O Si O O O O O O O O O O Si Si O O O Si Si O Si O O Si O O O Si Si Si O Si O O Si O O O O O O O O Si O Si O O Si Si O Si O Si Si O Si O O O Hf O O Hf O O Hf O O O Hf O O Hf Hf Hf O O Hf Hf O O O Hf Hf O O O O O O O Hf O Hf Hf Hf O O O O O O O Hf O O Hf O O Hf O Hf O O O Hf Hf O Hf O O O O O O O O Hf Hf O Eu O O O O Eu Eu U O O O O U O O O Eu Eu O O Eu O O", "tags": "10011101101011011000001010011010111000100000101001110010001011000011011122122111111212222111221121222212211112121222111122112111111121211222212111111111111111111111111", "positions_angstrom": [[8.189, 0.407, 12.276], [8.244, 7.063, 5.317], [1.873, 1.411, 7.136], [3.661, 6.001, 11.247], [3.048, 5.472, 12.66], [3.914, 3.125, 11.066], [1.326, 9.439, 7.406], [6.559, 5.411, 10.967], [9.824, 2.736, 9.759], [7.905, 9.722, 8.613], [7.099, 4.017, 11.612], [9.821, 8.393, 6.595], [7.35, 9.549, 10.14], [2.42, 8.99, 12.585], [4.308, 3.884, 6.526], [3.387, 0.633, 11.564], [4.952, 5.246, 10.541], [9.495, 9.501, 8.942], [7.973, 9.884, 5.402], [5.726, 4.216, 5.802], [7.394, 2.097, 5.67], [3.8, 10.243, 7.631], [10.044, 10.004, 14.237], [7.485, 3.846, 7.719], [7.365, 5.776, 9.604], [7.238, 3.66, 6.106], [0.405, 1.994, 6.886], [0.38, 2.533, 10.939], [0.209, 7.355, 13.942], [1.698, 5.361, 7.872], [5.494, 7.725, 12.554], [2.68, 9.256, 8.253], [6.082, 2.968, 9.545], [2.24, 9.994, 11.373], [8.417, 2.042, 10.324], [7.784, 0.582, 7.732], [1.443, 4.853, 6.342], [3.001, 4.612, 5.831], [6.006, 1.524, 11.602], [8.394, 4.509, 5.327], [8.338, 4.94, 8.577], [3.43, 1.327, 7.526], [1.965, 6.646, 8.812], [0.536, 7.417, 8.868], [7.65, 9.472, 11.779], [4.382, 4.26, 8.13], [9.458, 4.294, 9.538], [0.031, 8.687, 7.998], [7.431, 8.528, 7.574], [2.429, 9.526, 9.83], [0.645, 10.395, 11.465], [4.277, 2.199, 13.473], [0.649, 3.451, 6.249], [0.347, 5.81, 5.538], [6.158, 9.162, 12.338], [4.195, 2.248, 6.438], [9.213, 5.822, 5.854], [9.158, 5.789, 7.48], [4.507, 3.284, 9.463], [9.852, 1.128, 6.006], [2.425, 6.052, 10.229], [2.746, 6.909, 17.09], [8.248, 0.815, 6.178], [3.086, 7.684, 8.193], [8.273, 8.459, 6.159], [10.147, 2.132, 8.281], [9.531, 8.445, 14.035], [4.434, 1.779, 11.904], [3.798, 1.894, 8.998], [6.976, 2.58, 10.822], [8.747, 8.165, 15.476], [6.551, 6.531, 12.142], [9.205, 1.054, 22.407], [5.281, 9.89, 23.108], [5.892, 0.674, 19.155], [4.007, 2.748, 24.305], [5.48, 6.211, 22.795], [2.416, 0.025, 19.743], [7.538, 6.676, 18.64], [4.184, 4.35, 20.206], [10.017, 7.539, 18.821], [9.595, 7.937, 21.909], [6.835, 2.719, 14.297], [2.901, 7.774, 24.052], [2.88, 7.982, 15.875], [1.113, 4.424, 22.612], [5.374, 2.678, 22.765], [7.834, 1.011, 23.943], [0.443, 6.42, 22.595], [5.516, 7.982, 17.124], [0.249, 2.439, 20.491], [7.792, 0.346, 20.091], [2.66, 4.427, 23.914], [3.462, 9.728, 24.5], [8.953, 3.747, 22.122], [7.308, 6.827, 21.728], [0.042, 2.622, 22.872], [4.166, 0.869, 20.235], [6.08, 8.159, 23.597], [6.929, 5.998, 24.292], [3.867, 4.331, 22.269], [6.395, 4.396, 22.388], [9.774, 4.477, 15.662], [8.795, 9.532, 23.905], [1.206, 8.369, 23.142], [0.898, 6.164, 19.309], [9.979, 4.754, 18.466], [4.826, 8.996, 15.64], [9.362, 3.777, 20.088], [8.056, 7.633, 23.466], [4.838, 2.904, 16.596], [9.203, 2.681, 24.425], [7.493, 9.324, 21.233], [1.53, 2.757, 24.477], [1.631, 6.182, 24.356], [1.185, 0.765, 22.937], [9.959, 10.265, 20.372], [8.367, 7.814, 20.097], [4.739, 6.316, 20.512], [3.936, 5.788, 16.985], [10.292, 9.861, 22.344], [3.934, 7.801, 22.394], [4.704, 9.518, 20.84], [6.02, 2.525, 18.317], [6.218, 0.068, 24.683], [6.015, 6.064, 17.511], [6.354, 10.272, 15.349], [7.914, 2.452, 19.462], [9.536, 1.68, 15.526], [3.56, 7.906, 20.393], [5.334, 1.571, 15.258], [8.054, 9.584, 18.636], [7.967, 4.324, 23.79], [7.317, 5.241, 16.28], [6.498, 0.95, 22.378], [1.811, 7.022, 20.972], [10.103, 5.633, 20.808], [6.728, 2.763, 24.273], [9.359, 6.057, 23.802], [3.884, 0.952, 22.429], [4.086, 6.039, 24.314], [0.744, 0.817, 19.086], [2.76, 1.147, 24.076], [2.462, 4.749, 19.354], [2.78, 3.727, 17.3], [3.776, 0.257, 15.667], [8.645, 8.439, 12.593], [5.71, 4.493, 18.801], [1.386, 2.123, 17.722], [2.305, 7.364, 13.798], [9.302, 6.374, 16.967], [10.071, 1.191, 12.621], [3.876, 2.494, 18.89], [2.737, 7.607, 18.56], [1.323, 6.107, 17.09], [5.22, 2.626, 20.775], [8.35, 3.37, 15.244], [1.328, 1.514, 13.502], [4.862, 7.706, 14.042], [9.345, 2.905, 13.23], [1.216, 1.104, 15.808], [8.511, 10.288, 16.482], [4.256, 7.478, 11.528], [0.063, 10.439, 17.41], [2.37, 3.393, 13.296], [7.153, 1.876, 16.752], [2.141, 3.223, 15.304]]}, "structure_after_r2SCAN": {"cell_angstrom": [10.5, 10.5, 30.0], "elements": "O O O Si O O O Si Si Si O O O O Si O O O O O O O O O O Si Si O O O Si Si O Si O O Si O O O Si Si Si O Si O O Si O O O O O O O O Si O Si O O Si Si O Si O Si Si O Si O O O Hf O O Hf O O Hf O O O Hf O O Hf Hf Hf O O Hf Hf O O O Hf Hf O O O O O O O Hf O Hf Hf Hf O O O O O O O Hf O O Hf O O Hf O Hf O O O Hf Hf O Hf O O O O O O O O Hf Hf O Eu O O O O Eu Eu U O O O O U O O O Eu Eu O O Eu O O", "tags": "10011101101011011000001010011010111000100000101001110010001011000011011122122111111212222111221121222212211112121222111122112111111121211222212111111111111111111111111", "positions_angstrom": [[8.156, 0.43, 12.375], [8.244, 7.063, 5.317], [1.873, 1.411, 7.136], [3.692, 6.114, 11.208], [3.071, 5.618, 12.625], [3.862, 3.143, 10.997], [1.326, 9.439, 7.406], [6.559, 5.449, 10.957], [9.887, 2.758, 9.783], [7.905, 9.722, 8.613], [7.096, 4.05, 11.587], [9.821, 8.393, 6.595], [7.348, 9.61, 10.135], [2.225, 8.871, 12.438], [4.308, 3.884, 6.526], [3.383, 0.57, 11.59], [4.955, 5.278, 10.542], [9.495, 9.501, 8.942], [7.973, 9.884, 5.402], [5.726, 4.216, 5.802], [7.394, 2.097, 5.67], [3.8, 10.243, 7.631], [10.318, 9.86, 13.993], [7.485, 3.846, 7.719], [7.372, 5.798, 9.593], [7.238, 3.66, 6.106], [0.405, 1.994, 6.886], [0.497, 2.678, 10.936], [-0.048, 7.165, 14.137], [1.698, 5.361, 7.872], [5.493, 7.783, 12.503], [2.68, 9.256, 8.253], [6.097, 2.965, 9.536], [2.152, 10.011, 11.326], [8.472, 2.067, 10.398], [7.784, 0.582, 7.732], [1.443, 4.853, 6.342], [3.001, 4.612, 5.831], [5.97, 1.55, 11.574], [8.394, 4.509, 5.327], [8.338, 4.94, 8.577], [3.43, 1.327, 7.526], [1.965, 6.646, 8.812], [0.536, 7.417, 8.868], [7.66, 9.518, 11.754], [4.382, 4.26, 8.13], [9.454, 4.298, 9.535], [0.031, 8.687, 7.998], [7.431, 8.528, 7.574], [2.415, 9.542, 9.806], [0.605, 10.556, 11.336], [4.168, 2.322, 13.341], [0.649, 3.451, 6.249], [0.347, 5.81, 5.538], [6.186, 9.216, 12.338], [4.195, 2.248, 6.438], [9.213, 5.822, 5.854], [9.158, 5.789, 7.48], [4.522, 3.283, 9.435], [9.852, 1.128, 6.006], [2.432, 6.063, 10.222], [2.863, 7.203, 16.899], [8.248, 0.815, 6.178], [3.086, 7.684, 8.193], [8.273, 8.459, 6.159], [10.147, 2.132, 8.281], [9.475, 8.456, 13.945], [4.382, 1.789, 11.831], [3.798, 1.894, 8.998], [6.993, 2.598, 10.827], [8.56, 8.448, 15.315], [6.55, 6.572, 12.136], [9.29, 1.382, 22.121], [5.366, 10.219, 22.822], [6.01, 1.004, 18.947], [4.092, 3.076, 24.019], [5.565, 6.539, 22.509], [2.484, 0.338, 19.526], [7.644, 6.932, 18.387], [4.244, 4.674, 19.932], [10.111, 7.815, 18.515], [9.704, 8.258, 21.62], [6.855, 2.781, 14.093], [2.985, 8.102, 23.766], [2.919, 8.36, 15.749], [1.198, 4.752, 22.326], [5.459, 3.006, 22.479], [7.919, 1.339, 23.657], [0.528, 6.748, 22.309], [5.609, 8.292, 16.939], [0.331, 2.771, 20.252], [7.845, 0.658, 20.045], [2.745, 4.755, 23.629], [3.546, 10.057, 24.214], [9.051, 4.074, 21.85], [7.391, 7.128, 21.441], [0.127, 2.95, 22.586], [4.247, 1.189, 19.977], [6.165, 8.488, 23.311], [7.014, 6.327, 24.006], [3.952, 4.659, 21.984], [6.48, 4.725, 22.102], [9.853, 4.399, 15.61], [8.879, 9.86, 23.62], [1.291, 8.697, 22.856], [0.986, 6.468, 19.071], [10.152, 5.019, 18.235], [4.857, 9.227, 15.458], [9.446, 4.104, 19.847], [8.14, 7.961, 23.181], [4.988, 3.117, 16.398], [9.288, 3.009, 24.139], [7.662, 9.619, 21.164], [1.614, 3.085, 24.191], [1.716, 6.51, 24.07], [1.269, 1.093, 22.651], [10.018, 10.593, 20.122], [8.469, 8.105, 19.842], [4.792, 6.634, 20.221], [4.074, 6.125, 16.73], [10.377, 10.189, 22.058], [4.019, 8.129, 22.108], [4.806, 9.838, 20.566], [6.155, 2.853, 18.162], [6.303, 0.396, 24.397], [6.158, 6.341, 17.255], [6.3, 10.611, 15.229], [7.994, 2.759, 19.333], [9.493, 1.59, 15.001], [3.635, 8.229, 20.154], [5.224, 1.808, 15.011], [8.046, 9.81, 18.606], [8.052, 4.653, 23.504], [7.407, 5.447, 15.996], [6.582, 1.278, 22.092], [1.893, 7.318, 20.724], [10.163, 5.972, 20.539], [6.813, 3.092, 23.987], [9.444, 6.385, 23.517], [3.969, 1.28, 22.143], [4.17, 6.367, 24.028], [0.813, 1.154, 18.91], [2.845, 1.475, 23.79], [2.532, 5.065, 19.077], [2.846, 4.021, 16.975], [3.73, 0.47, 15.501], [8.674, 8.438, 12.471], [5.778, 4.808, 18.525], [1.499, 2.364, 17.505], [2.144, 7.363, 13.863], [9.456, 6.545, 16.624], [10.025, 1.199, 12.726], [3.952, 2.796, 18.659], [2.76, 7.88, 18.355], [1.476, 6.351, 16.738], [5.326, 2.961, 20.487], [8.374, 3.469, 15.015], [1.342, 1.484, 13.367], [4.846, 7.818, 13.978], [9.491, 3.154, 13.092], [1.413, 1.165, 15.662], [8.447, 10.464, 16.449], [4.321, 7.589, 11.394], [0.056, 10.747, 17.278], [2.094, 3.529, 12.854], [7.481, 2.29, 16.662], [2.136, 3.402, 14.962]]}, "run_times": ["melt and quench of 2 cells with the learned potential PET-MAD, 64 runs (167 atoms): 3,577 to 6,317 s each on 4 vCPUs (AMD EPYC, Intel Xeon).", "r²SCAN relaxation in VASP, 128 runs (167 atoms): 1,064 to 16,756 s each on 16 vCPUs (AMD EPYC, Intel Xeon).", "HSE06 single point in VASP, 4 runs (167 atoms): 1,799 to 2,546 s each on 16 vCPUs (AMD EPYC)."]}